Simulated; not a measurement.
{"formula": "BaIn2P2", "space_group": "P2_1/c", "property": "Bader charges", "method": {"name": "r²SCAN+rVV10, with Bader's analysis of the density", "program": "our DFT code", "known_error": "In our tests on over 100 crystals, our DFT code's and VASP's mean charges of an element differed by 0.01 e in the median, and by about 0.3 e at most, in perchlorates, where our DFT code's match a calculation with all the electrons."}, "notes": ["A Bader charge is not an oxidation state: in a salt it's usually smaller, and in an alloy it also counts how the atoms share the space.", "Our own script averages the atoms' charges, and gives any maximum of the density on a bond between two like atoms of a non-metal or metalloid to those atoms.", "The remaining notes are on the crystal's structure and ground state.", "The gap in r²SCAN+rVV10 is typically 20 to 30% too narrow, by our tests."], "values": {"mean_charges_e": {"Ba": 1.4, "In": 0.54, "P": -1.24}, "mean_basin_volumes_Å3": {"Ba": 28.2, "In": 23.0, "P": 31.5}}, "structure": {"cell": {"a": 7.562, "b": 10.301, "c": 7.873, "beta": 116.52}, "sites": [["Ba", "4e", 0.0803, 0.1039, 0.2671], ["In", "4e", 0.425, 0.7124, 0.8781], ["In", "4e", 0.4316, 0.0106, 0.76], ["P", "4e", 0.2038, 0.6769, 0.0461], ["P", "4e", 0.2802, 0.1174, 0.9646]], "relaxed_in": "r²SCAN+rVV10", "starting_structure": "a guess, made by putting other elements into another crystal's structure, and relaxing or resizing it with learned potentials"}, "ground_state": {"method": "r²SCAN+rVV10", "program": "our DFT code", "energy_above_hull_meV_per_atom": 35, "magnetic_order": "none"}, "notes_on_the_results": {"notes": ["The remaining notes are on the crystal's structure and ground state.", "The crystal lies 35 meV per atom above another structure of this formula, a measured one (COD 2017325) in space group P2_1/m."]}, "run_times": {"this_property": ["Our DFT code, r²SCAN+rVV10 single point with Bader charges (20 atoms, 90 k-points): 14 s on 16 vCPUs (AMD EPYC)."]}}